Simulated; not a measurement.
{"formula": "Rb6HgF12", "space_group": "R-3", "property": "band gap", "method": {"name": "HSE06, without phonons or spin–orbit coupling", "program": "The DFT code, with its own PAW data", "known_error": "We have no test on such magnets, and in our tests on 44 magnetic insulators of 3d metals HSE06 missed the measured gap by 0.7 eV on average."}, "notes": ["HSE06 with spin–orbit coupling isn't set up here for magnets.", "Spin–orbit coupling, which is left out, may change this gap.", "The remaining notes are on the crystal's structure and ground state.", "Without a U, r²SCAN can turn an insulating oxide or halide with moments into a metal.", "r²SCAN can give a metal moments that are too large, or that the real one lacks, and can choose the wrong order."], "caution": "The crystal's structure or ground state is in some doubt; see the notes after the results.", "structure": {"cell": {"a": 11.642, "c": 10.789}, "sites": [["Rb", "18f", 0.0588, 0.486, 0.3218], ["Hg", "3a", 0, 0, 0], ["F", "18f", 0.0368, 0.176, 0.8933], ["F", "18f", 0.0642, 0.4915, 0.0533]], "relaxed_in": "r²SCAN", "starting_structure": "a calculated one from the Alexandria database"}, "values": {"band_gap_eV": 0.89, "gap_type": null, "least_direct_gap_eV": null, "band_gap_with_spin_orbit_eV": null, "sizes_of_the_largest_moments_within_atomic_spheres_μB": {"F": 0.49, "Hg": 0.34}}, "ground_state": {"method": "r²SCAN", "program": "dft", "energy_above_hull_meV_per_atom": 64, "band_gap_eV": 0.0, "band_gap_with_spin_orbit_eV": 0.0, "magnetic_order": "ferromagnetic", "kind_of_order_is_decided_in_this_method": false}, "notes_on_the_results": {"notes": ["By itself the majority spin has a gap of 0.89 eV, and the minority spin one of 2.75.", "The band edges were sought over the whole zone, but the least direct gap wasn't.", "HSE06's state is the lowest that the DFT code found in a search among other orbitals, spin states and valences, in the ground state's cell and magnetic order.", "It lies 11 meV per atom below the state that HSE06 reaches without a search, which has no gap.", "Its orbitals appear to be complex ones, which carry currents even without spin–orbit coupling, since the DFT code gave up the symmetry between k and −k for them.", "Exact exchange can favour those in a structure that is held symmetric, whereas a distortion might favour real orbitals, with another gap.", "The search can miss a lower state, and doesn't try orders of the charges or orbitals that need a larger cell.", "The gap is from a k-mesh of 54 points, and changes by under 1% on one of 128.", "The structure was relaxed as a metal's, since r²SCAN leaves it no gap.", "The remaining notes are on the crystal's structure and ground state.", "The magnetic order is undecided, since the lowest states are too close to rank with confidence.", "Its largest moments lie on anions, and r²SCAN could have missed a gap that needs a distortion, or an order of the orbitals or charges.", "The ground state's Fermi level lies less than 0.1 eV above a gap of about 0.6 eV, with 1 electron between them for every 19 atoms, and less than 0.1 eV below a gap of about 0.3 eV, with 1 hole between them for every 19 atoms."]}, "run_times": {"this_property": ["HSE06 single point (19 atoms, 54 k-points, spin-polarised): 97 s on 16 vCPUs (Intel Xeon).", "HSE06 search for a lower state of the electrons (19 atoms, 54 k-points, spin-polarised): 57 min on 16 vCPUs (Intel Xeon).", "HSE06 single point with a search for the band edges (19 atoms, 54 k-points, spin-polarised): 20 min on 16 vCPUs (Intel Xeon).", "HSE06 single point with a search for the band edges, on a denser k-mesh (19 atoms, 128 k-points, spin-polarised): 22 min on 16 vCPUs (Intel Xeon).", "Together these used 27 vCPU-hours."]}}